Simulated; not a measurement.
{"formula": "Ir8PdZnB6", "space_group": "Pmmm", "property": "relaxed structure and formation energy", "method": {"name": "r²SCAN", "program": "our DFT code", "known_error": "On alloys and other crystals with few anions or none in our tests, it missed measured formation enthalpies by 0.05 eV per atom and volumes by 1.5% on average. Its competing phases and elements may have used any of our builds. Put on one zero, their energies agreed within 0.13 meV per atom in nine of ten, but about one magnetic run in fifty ended in another state."}, "notes": ["A learned potential took the relaxation's first steps, and DFT finished it. No distortion of lower symmetry was looked for, except any that an order of spins or orbitals brings, so the crystal may be unstable against one.", "The values with spin–orbit coupling rest on a further run, with no atom moved. All the others leave it out. In our tests on six compounds, our DFT code and VASP differed by 0.01 eV per atom on average in the coupling's effect on the formation energy.", "The hull is built from a list of measured and predicted phases of these elements, in the same method. Most of those were relaxed by a learned potential and then loosely by DFT, which in a few left the potential's cell as it was.", "In our tests the cohesive energies of 22 transition metals missed by 0.4 eV per atom on average, and a compound carries its elements' errors in proportion.", "The states at the Fermi level are averaged over about 0.1 eV.", "A label such as Ir1 counts that element's sites, in the structure's order.", "Our list of phases has no other structure of this formula, so none was compared."], "values": {"formation_energy_eV_per_atom": -0.253, "energy_above_hull_meV_per_atom": 49, "cohesive_energy_eV_per_atom": 6.48, "band_gap_eV": 0.0, "states_at_fermi_level_per_eV_per_atom": 0.38, "unenhanced_sommerfeld_coefficient_mJ_per_K2_per_mol_of_atoms": 0.9, "density_g_per_cm3": 15.89, "volume_Å3_per_atom": 11.59, "magnetic_order": "none", "formation_energy_with_spin_orbit_eV_per_atom": -0.231, "band_gap_with_spin_orbit_eV": 0.0, "states_at_fermi_level_with_spin_orbit_per_eV_per_atom": 0.4, "dimensions_of_bonding": 3, "is_polar": false, "nearest_neighbours_Å": {"Ir–B": 2.11, "Ir–Zn": 2.79, "Pd–Pd": 2.79}, "neighbours": {"Ir1": "6 B at 2.23 Å and 8 Ir at 2.79 to 2.98 Å [IrB₆ trigonal prism]", "Ir2": "4 B at 2.17 Å, 4 Zn at 2.79 Å and 6 Ir (2 at 2.79, 2 at 2.82 and 2 at 2.98 Å)", "Ir3": "4 B (2 at 2.11 and 2 at 2.15 Å) and 8 Ir at 2.79 to 2.93 Å", "Ir4": "4 B at 2.18 Å, 6 Ir (2 at 2.79, 2 at 2.82 and 2 at 2.91 Å) and 4 Pd at 2.86 Å", "Pd": "4 Pd (2 at 2.79 and 2 at 2.82 Å), 8 Ir at 2.86 Å and 2 B at 2.97 Å", "Zn": "8 Ir at 2.79 Å, 4 Zn (2 at 2.79 and 2 at 2.82 Å) and 2 B at 2.84 Å", "B1": "6 Ir (2 at 2.15 and 4 at 2.18 Å) and 1 Pd at 2.97 Å", "B2": "6 Ir (4 at 2.17 and 2 at 2.23 Å) and 1 Zn at 2.84 Å", "B3": "6 Ir (2 at 2.11 and 4 at 2.23 Å)"}, "lowest_mixture_of_other_formulas": [{"formula": "Ir4B3", "space_group": "Fmm2", "share_of_atoms": 0.875, "formation_energy_eV_per_atom": -0.26, "structure_is_from": "our own calculations"}, {"formula": "PdZn", "space_group": "P4/mmm", "share_of_atoms": 0.125, "formation_energy_eV_per_atom": -0.596, "structure_is_from": "the Materials Project"}], "energy_above_that_mixture_meV_per_atom": 49}, "structure": {"cell": {"a": 2.789, "b": 2.824, "c": 23.534}, "sites": [["Ir", "2q", 0, 0, 0.3053], ["Ir", "2r", 0, 0.5, 0.4169], ["Ir", "2s", 0.5, 0, 0.1957], ["Ir", "2t", 0.5, 0.5, 0.0876], ["Pd", "1a", 0, 0, 0], ["Zn", "1d", 0.5, 0, 0.5], ["B", "2q", 0, 0, 0.1264], ["B", "2s", 0.5, 0, 0.3794], ["B", "2t", 0.5, 0.5, 0.2624]], "relaxed_in": "r²SCAN", "before_relaxation": {"source": "a calculated one, made by putting other elements into a structure from the Materials Project or the Crystallography Open Database and relaxing it with the learned potential PET-OMat", "space_group": "Pmmm", "cell": {"a": 2.807, "b": 2.838, "c": 23.709}, "sites": [["Ir", "2q", 0, 0, 0.3044], ["Ir", "2r", 0, 0.5, 0.4163], ["Ir", "2s", 0.5, 0, 0.1943], ["Ir", "2t", 0.5, 0.5, 0.0867], ["Pd", "1a", 0, 0, 0], ["Zn", "1d", 0.5, 0, 0.5], ["B", "2q", 0, 0, 0.126], ["B", "2s", 0.5, 0, 0.378], ["B", "2t", 0.5, 0.5, 0.2609]]}}, "notes_on_the_results": {"notes": ["The formation energy is relative to fcc Ir, fcc Pd (ferromagnetic in r²SCAN, unlike the real metal; the moments lower that metal by about 10 meV per Pd atom), hcp Zn and α-rhombohedral B.", "No lower state came from starting with parallel or opposed spins."]}, "run_times": {"relaxation_and_ground_state": ["The learned potential PET-MAD, first guess at the structure, which DFT may not use (16 atoms): 18 s on 4 vCPUs (Intel Xeon).", "Our DFT code, r²SCAN single point, 9 runs (16 atoms): from 18 s (162 k-points, light settings) to 37 s (162 k-points, spin-polarised, light settings) on 4 vCPUs (AMD EPYC), summing to 3.6 min.", "Our DFT code, r²SCAN single point, 6 runs: from 18 s (16 atoms, 540 k-points) to 35 s (32 atoms, 140 k-points, spin-polarised, light settings) on 16 vCPUs (AMD EPYC), summing to 2.5 min.", "Our DFT code, r²SCAN relaxation, 2 runs (16 atoms): 17 s (200 k-points, 5 steps) and 21 s (540 k-points, 3 steps) on 16 vCPUs (AMD EPYC).", "Our DFT code, r²SCAN single point with band energies (16 atoms, 224 k-points, bands at 248 k-points): 23 s on 16 vCPUs (AMD EPYC).", "Our DFT code, r²SCAN single point with density of states (16 atoms, 126 k-points, 1,008-point k-mesh for the density of states): 16 s on 16 vCPUs (AMD EPYC).", "Our DFT code, r²SCAN+SOC single point with density of states (16 atoms, 126 k-points, 1,008-point k-mesh for the density of states): 62 s on 16 vCPUs (AMD EPYC).", "Together these used 93 vCPU-minutes."]}}